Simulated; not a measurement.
{"property": "capture of carriers at a defect's level", "host": "cubic BN", "formula": "BN", "space_group": "F-43m", "defect": "vanadium (V, which isn't a vacancy) on a site of B", "symbol": "V_B", "level": "(+2/+1)", "series": ["Capture at the levels of V_B in cubic BN", "Capture at the (+2/+1) level of V_B in cubic BN, alone and with a neighbouring defect", "Capture at the (+2/+1) level of defects on a site of B in cubic BN", "Capture at the (+2/+1) level of V on a cation's site, in several hosts"], "method": "Every value is calculated by DFT, and not measured, in our plane-wave PAW DFT code. Each is under its method's name: the screened hybrid HSE06; DD-r²SCAN, which is r²SCAN with a share of 1/ε∞ = 0.224 of unscreened exact exchange; the middle-range hybrid HISS; or plain r²SCAN, whose gap is too narrow. The cell has 216 sites, on r²SCAN's lattice, with one mean-value k-point and smooth cutoffs centred on 480 eV (HSE06 and HISS) and 510 eV (DD-r²SCAN and r²SCAN). Each charge's start came from a search of many sites, shapes and spins in r²SCAN and HSE06. HSE06 relaxed those starts. To find two states that a downhill path joins, one charge's structure is then given the other charge and relaxed. Each method relaxed both states at those spins, and followed each along the line through the minima, with closed shells kept unpolarised. Lower electronic states were searched for at both minima's structures, and not at the other points. The points take a looser SCF tolerance than the default, which moved a test's energy by under 0.2 meV. Where the carrier leaves its orbital on the defect, the difference of the two curves is extended as a straight line. Levels have Kumagai and Oba's correction (Phys. Rev. B 89, 195205), and count from that method's own band edges. The ions beyond the cell are added, as a second vibration that a point charge displaces, to the relaxation energies, Huang–Rhys factors, light, barriers and cross-sections. Cross-sections follow Alkauskas, Yan and Van de Walle (Phys. Rev. B 90, 075202), on each method's anharmonic curves. All take HSE06's electron–phonon coupling with the bands within 26 meV of the edge, uncorrected for the cell's charge, and a point charge's Sommerfeld factor at HSE06's harmonic mean mass. That analysis is by our own code. There is no spin–orbit coupling, dispersion term, vibrational entropy or narrowing of the gap by vibrations.", "lab_check": {"result": "This kind missed most of the marks that were set before it was compared with measurements. Only its levels passed. The figures are HSE06's, mostly for Si, Ge and GaN, and no gate oxide or silicon nitride was checked.", "levels": "Passed in HSE06 and DD-r²SCAN, and missed in the other two. 55 of 57 were found, and missed by 0.13 eV on average (10% of the gap), and by up to 0.67. DD-r²SCAN's missed by 0.13, HISS's by 0.18 and r²SCAN's by 0.28. Differences within a host missed by 0.14 eV, which is 90% of their mean size, though those over 0.2 eV had the right sign in 93% of pairs. The only three in oxides (Ga₂O₃ and ZnO) were all about 0.4 eV too shallow (34 to 71% of their depth). HSE06's gaps of GaN and AlN are 8% too narrow, and the other hybrids' 5 to 16% too wide. Oxides' gaps may be further off.", "relaxation_energies": "Missed. 20 were too large by 0.17 eV on average (53% of the measured mean), as an offset and not a factor, and the other hybrids' were larger still. In GaN about 0.07 eV of that comes from how the measured ones are defined. Changes within a host were good to 28%, and those over 0.1 eV had the right sign in 96% of pairs. Ten phonon energies were 37% too low, largely as they leave out the ions beyond the cell.", "light": "Missed. All 16 energies were too low, by 0.45 eV on average (17%; DD-r²SCAN's missed by 12% and HISS's by 11%) and by up to 1.3 in ZnO, though changes over 0.2 eV within a host all had the right sign. Ten widths in GaN were within 11% on average, but their order was unreliable.", "cross_sections": "Missed badly. 30 of 44 got a value. The 16 that release under three times their relaxation energy were off by a median factor of 10, and by up to 10⁵. The other 14 were off by a median factor of about 6,000, and by up to 10¹⁰ or more, nearly all too low, as were all 7 at attractive centres.", "barriers": "Missed. The cross-sections' own had a value for only 11, which missed by 0.02 eV on average, or as much as their size. Of the 16 classical barriers on the curves, 8 were under 0.1 eV, and the rest were 0.12 to 2.3 eV. So a high barrier or a small cross-section here doesn't show that the real capture is slow."}, "known_error": "A random sample, of 69 levels of 25 defects, was repeated in HSE06 in a cell about twice as large, at one k-point. In gaps over 2 eV the levels moved by 0.3% of the gap on average, the relaxation energies by 1.5% of their mean and the barriers by 5% of theirs. In narrower gaps those were 1.3%, 7% and 27%, the last mostly in a few cases. Cross-sections typically moved under twofold, but at worst by over 10⁵ (in Ge). By the later, fuller set of those repeats, about one in nine distances between the minima, and one in seven Huang–Rhys factors, moved by 10% or more. Searching 26 crossings in all coordinates changed their barriers by about 20% of their mean, and lowered 5 by over 0.1 eV. In a small cell, VASP's HSE06 repeated 172 sums of the two relaxation energies to 0.3% of their mean in the wider gaps, and to 0.5% in the narrower. In one more it ended in another electronic state, and was 55% higher. A barrier that rests on an extended curve is rough. Searching 47 defects again, with three times the random moves, found a state that was over 0.1 eV lower at 5 of their 154 stable charges (3%), all in oxides.", "definitions": "Q is the mass-weighted distance along the straight line from the higher charge's minimum (x = 0) to the lower's (x = 1). A charge's relaxation energy is its energy at the other's structure above its own minimum. Its phonon energy is from the cell's curvature along Q about that minimum, and its Huang–Rhys factor counts the phonons in its relaxation. A barrier on the curves is the least classical energy at which the two states meet, with the carrier at its band's edge. Tunnelling or a crossing off the line can make a real activation energy far lower, and a repulsive centre's field adds to it. Marcus's is (released − λ)²/4λ, for the mean relaxation energy λ, where the two are within twofold. A capture is inverted if it releases more than the final charge's relaxation energy. Light's energies are vertical ones, between the level and that band's edge. They're given where they lie in the gap and both charges keep the carrier on the defect, and don't show that it glows. A width is at half height, for a Gaussian. It takes one vibration along the line for all those in the cell, and so is narrower than they would give wherever soft and stiff ones both take part. A cross-section is for direct capture by many phonons alone, into one final structure, and is the coefficient over √(3kT/m), with the density-of-states mass. It leaves out capture through excited or hydrogen-like states, other vibrations, Auger capture and light, so a real one can be far larger. The carrier is taken to be in its band, though many oxides trap holes by themselves. A host's atom between the sites, with an empty site beside it, has sometimes just swung aside by about 1 Å, with its bonds whole. A small v is a vacancy.", "band_gap_eV": {"HSE06": 5.79, "DD-r²SCAN": 6.68, "HISS": 6.65, "r²SCAN": 5.0}, "level_above_valence_band_eV": {"HSE06": 0.24, "DD-r²SCAN": 0.52, "HISS": 0.27, "r²SCAN": 0.09}, "distance_between_the_minima_u½Å": {"HSE06": 0.54, "DD-r²SCAN": 0.56, "HISS": 0.56, "r²SCAN": 0.52}, "longest_move_of_an_atom_Å": {"HSE06": 0.05, "DD-r²SCAN": 0.05, "HISS": 0.05, "r²SCAN": 0.04}, "part_of_each_relaxation_energy_from_ions_beyond_the_cell_eV": 0.15, "states": [{"charge": 2, "net_spin_μB": 0, "structure_in_HSE06": "One V lies on a 4-fold site of B, with 4 N at 1.74 Å.", "relaxation_energy_eV": {"HSE06": 0.52, "DD-r²SCAN": 0.55, "HISS": 0.57, "r²SCAN": 0.48}, "phonon_energy_meV": {"HSE06": 103, "DD-r²SCAN": 104, "HISS": 106, "r²SCAN": 101}, "Huang_Rhys_factor": {"HSE06": 4.5, "DD-r²SCAN": 4.8, "HISS": 4.9, "r²SCAN": 4.2}}, {"charge": 1, "net_spin_μB": 1, "structure_in_HSE06": "One V lies on a 4-fold site of B, with 4 N at 1.78 Å.", "relaxation_energy_eV": {"HSE06": 0.56, "DD-r²SCAN": 0.59, "HISS": 0.62, "r²SCAN": 0.52}, "phonon_energy_meV": {"HSE06": 109, "DD-r²SCAN": 109, "HISS": 111, "r²SCAN": 107}, "Huang_Rhys_factor": {"HSE06": 4.7, "DD-r²SCAN": 5.0, "HISS": 5.1, "r²SCAN": 4.4}}], "electron_capture": {"reaction": "V_B(+2) + e⁻ → V_B(+1)", "centre": "attractive", "energy_released_eV": {"HSE06": 5.55, "DD-r²SCAN": 6.16, "HISS": 6.38, "r²SCAN": 4.91}, "barrier_rests_on_an_extended_curve_in": "HSE06, HISS and r²SCAN", "barrier_on_the_curves_eV": {"HSE06": "over 2.5", "DD-r²SCAN": "over 2.5", "HISS": "over 2.5", "r²SCAN": "over 2.5"}, "Marcus's_barrier_eV": {"HSE06": "over 2.5", "DD-r²SCAN": "over 2.5", "HISS": "over 2.5", "r²SCAN": "over 2.5"}, "emitted_light_eV": {"HSE06": 4.99, "DD-r²SCAN": 5.57, "HISS": 5.76, "r²SCAN": 4.39}, "its_width_at_0_K_eV": {"HSE06": 0.63, "DD-r²SCAN": 0.64, "HISS": 0.66, "r²SCAN": 0.6}, "doubts_on_the_cross_section": "In HSE06 the capture releases over three times its relaxation energy, where one vibration gives far too little, and other routes usually take over. The coupling along the line is very weak, as it is where symmetry forbids it, so other vibrations, or a band just past the edge, may carry the capture. An attractive centre often captures much faster through its hydrogen-like states.", "direct_multiphonon_cross_section_at_300_K_cm²": {"HSE06": "under 1e-24", "DD-r²SCAN": "under 1e-24", "HISS": "under 1e-24", "r²SCAN": "under 1e-24"}, "in_HSE06": {"coupling_eV_per_u½Å": 0.0004, "coupling_taken_at": "V_B(+1)", "Sommerfeld_factor_at_300_K": 28.0}}, "hole_capture": {"reaction": "V_B(+1) + h⁺ → V_B(+2)", "centre": "repulsive", "energy_released_eV": {"HSE06": 0.24, "DD-r²SCAN": 0.52, "HISS": 0.27, "r²SCAN": 0.09}, "barrier_on_the_curves_eV": {"HSE06": 0.04, "DD-r²SCAN": 0.0, "HISS": 0.04, "r²SCAN": 0.08}, "Marcus's_barrier_eV": {"HSE06": 0.04, "DD-r²SCAN": 0.0, "HISS": 0.04, "r²SCAN": 0.08}, "absorbed_light_that_frees_the_carrier_eV": {"HSE06": 0.8, "DD-r²SCAN": 1.11, "HISS": 0.89, "r²SCAN": 0.61}, "doubts_on_the_cross_section": "The coupling is that of one of several orbitals of nearly the same energy, so the carrier's own may differ. With the coupling at V_B(+1) instead, HSE06 gives 1.7e-21 cm².", "direct_multiphonon_cross_section_at_300_K_cm²": {"HSE06": 9.7e-24, "DD-r²SCAN": 2.6e-23, "HISS": 1e-23, "r²SCAN": 3.1e-24}, "its_range_among_the_hybrids_in_decades": 0.4, "in_HSE06": {"coupling_eV_per_u½Å": 0.0003, "coupling_taken_at": "V_B(+2)", "Sommerfeld_factor_at_300_K": 0.00086, "coefficient_at_300_K_cm³_per_s": 1.1e-16, "cross_section_cm²": {"150 K": 1.2e-24, "450 K": 2.5e-23}, "its_activation_energy_near_300_K_eV": 0.07}}, "agreement_between_methods": {"the_level_lies": {"in the gap's lower half": "HSE06, DD-r²SCAN, HISS and r²SCAN"}, "the_lower_barrier_on_the_curves_is": {"the hole's": "HSE06, DD-r²SCAN, HISS and r²SCAN"}, "the_electron's_capture_is": {"inverted": "HSE06, DD-r²SCAN, HISS and r²SCAN"}, "the_hole's_capture_is": {"not inverted": "HSE06, DD-r²SCAN, HISS and r²SCAN"}, "range_of_λ_among_the_hybrids_as_percent_of_its_mean": 9}, "atoms_in_HSE06": {"orbital_that_takes_the_carrier": "By Löwdin's projections at x = 0.5 and one k-point, which can make like atoms differ, it has 81% on V1 (mostly d), and 0% on the half of the atoms that is furthest from the defect.", "bonds_and_near_distances_that_change_most_Å_from_+2_to_+1": ["N3–B2 1.593 → 1.549", "B5–N4 1.592 → 1.548", "B1–N1 1.593 → 1.549", "N4–B6 1.592 → 1.548", "B4–N2 1.590 → 1.548", "B3–N2 1.590 → 1.548"], "columns": "atom | place at x = 0, in Å from the defect's middle | move to x = 1, in Å | moments at x = 0 and 1, in μB | Bader charges likewise", "nearest_atoms": ["V1 | 0.00 0.00 0.00 | 0.00 0.00 0.00 | 0.00 0.88 | 2.04 1.90", "N1 | 1.00 1.00 1.01 | 0.04 0.01 0.01 | 0.00 0.01 | -1.85 -1.99", "N2 | -1.01 1.00 -1.00 | -0.04 0.01 -0.01 | 0.00 0.01 | -1.85 -1.99", "N3 | 1.00 -1.01 -1.00 | 0.04 -0.01 -0.02 | 0.00 0.01 | -1.85 -1.99", "N4 | -1.00 -1.00 1.00 | -0.04 -0.02 0.02 | 0.00 0.01 | -1.84 -1.99", "B1 | 1.86 1.86 -0.02 | 0.00 -0.01 0.03 | 0.00 0.01 | 2.24 2.24", "B2 | 1.86 0.02 -1.86 | 0.00 -0.03 0.01 | 0.00 0.01 | 2.24 2.24", "B3 | -1.87 1.86 0.02 | 0.00 -0.01 -0.03 | 0.00 0.01 | 2.24 2.24", "B4 | -1.87 -0.02 -1.86 | 0.00 0.03 0.01 | 0.00 0.01 | 2.24 2.24", "B5 | -1.87 0.02 1.87 | 0.00 -0.03 -0.01 | 0.00 0.01 | 2.24 2.24", "B6 | -1.87 -1.87 -0.02 | 0.00 0.01 0.03 | 0.00 0.01 | 2.24 2.24"]}, "curves_in_HSE06": {"columns": "x | Q in u½Å | the cell's energy in eV above its own minimum, of V_B(+2) | of V_B(+1). Brackets mark a point that the curve leaves out, as one charge's electrons are changing their state there or before it, and a dash one that wasn't obtained.", "points": ["-2.60 | -1.41 | 2.604 | –", "-1.91 | -1.04 | 1.403 | –", "-1.26 | -0.68 | 0.603 | (1.993)", "-0.61 | -0.33 | 0.141 | 1.067", "0.00 | 0.00 | 0.000 | 0.412", "0.25 | 0.14 | 0.023 | 0.232", "0.50 | 0.27 | 0.093 | 0.103", "0.75 | 0.41 | 0.210 | 0.026", "1.00 | 0.54 | 0.372 | 0.000", "1.58 | 0.86 | 0.927 | 0.141", "2.20 | 1.19 | 1.786 | 0.602", "2.82 | 1.53 | 2.939 | 1.403", "3.48 | 1.88 | 4.449 | 2.604"]}, "host_crystal": {"primitive_cell_Å": ["1.8049 -1.8049 0.0000", "-1.8049 0.0000 -1.8049", "1.8049 1.8049 0.0000"], "supercell_matrix": [[-3, 0, 3], [-3, 0, -3], [-3, -6, -3]], "nearest_image_Å": 10.8, "means_over_directions_in_r²SCAN": {"optical_permittivity": 4.46, "static_permittivity": 6.93, "mean_longitudinal_optical_phonon_meV": 161}, "masses_of_one_band_and_valley_in_HSE06": {"electron": {"density_of_states": 0.41, "harmonic_mean": 0.37}, "hole": {"density_of_states": 1.0, "harmonic_mean": 0.49}}}, "run_times": ["HSE06 relaxation and search for lower electronic states in our DFT code, 3 runs (216 atoms): 17 to 32 s each on one H100.", "HSE06 in our DFT code: both charges' relaxations, the points of both curves, and the searches for lower electronic states (216 atoms): 146 s on one H100.", "HSE06 relaxation of the perfect supercell, and band edges in the primitive cell, in our DFT code (216 atoms): 10 s on one H100.", "HSE06 electron–phonon couplings with the band edges in our DFT code (216 atoms): 92 s on one H100.", "DD-r²SCAN in our DFT code: both charges' relaxations, the points of both curves, and the searches for lower electronic states (216 atoms): 175 s on one H100.", "DD-r²SCAN relaxation of the perfect supercell, and band edges in the primitive cell, in our DFT code (216 atoms): 12 s on one H100.", "HISS in our DFT code: both charges' relaxations, the points of both curves, and the searches for lower electronic states (216 atoms): 196 s on one H100.", "HISS relaxation of the perfect supercell, and band edges in the primitive cell, in our DFT code (216 atoms): 22 s on one H100.", "r²SCAN in our DFT code: both charges' relaxations, the points of both curves, and the searches for lower electronic states (216 atoms): 606 s on 32 vCPUs (AMD EPYC 9755).", "r²SCAN relaxation of the perfect supercell, and band edges in the primitive cell, in our DFT code (216 atoms): 12 s on 32 vCPUs (AMD EPYC 9755)."]}